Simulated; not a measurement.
{"formula": "C4H11ClSi", "space_group": "Pna2_1", "property": "spin–orbit splittings at the band edges", "method": {"name": "r²SCAN with spin–orbit coupling", "program": "dft", "known_error": "In our tests on 11 semiconductors with no atom heavier than tellurium, r²SCAN's split-off energies were typically 5% under the measured ones (in Carrier and Wei, arXiv:cond-mat/0403409), while its gaps are usually too narrow, and its spin splittings have had only one test against measurement (Sakano et al., arXiv:1205.3005)."}, "notes": ["The bands, and so the gap, were made self-consistent with spin–orbit coupling, with no atom moved.", "Coordinates of k are in the reciprocal axes of the conventional cell.", "The remaining notes are on the crystal's structure and ground state.", "In a crystal of molecules, the gap in r²SCAN+rVV10 was typically 35 to 45% narrower than by G₀W₀ in our tests."], "values": {"r²SCAN_gap_without_the_coupling_eV": 5.79, "r²SCAN_gap_with_the_coupling_eV": 5.78, "valence_top_at": "Γ", "conduction_bottom_at": "near k = (0.01, 0, 0.48)", "valence_spin_splitting_meV": 0, "valence_spin_splitting_coefficient_α_eV_Å": "under 0.05", "conduction_spin_splitting_meV": 0}, "structure": {"cell": {"a": 13.59, "b": 6.199, "c": 8.175}, "sites": [["Si", "4a", 0.1462, 0.1629, -0.0019], ["C", "4a", 0.0525, 0.2926, 0.1383], ["C", "4a", 0.1014, 0.2252, 0.7871], ["C", "4a", 0.15, 0.867, 0.0392], ["C", "4a", 0.2296, 0.7812, 0.5347], ["H", "4a", 0.0184, 0.7897, 0.6332], ["H", "4a", 0.0254, 0.1715, 0.7703], ["H", "4a", 0.0406, 0.4623, 0.1097], ["H", "4a", 0.08, 0.791, 0.0082], ["H", "4a", 0.1037, 0.3991, 0.7646], ["H", "4a", 0.1466, 0.1469, 0.694], ["H", "4a", 0.1664, 0.834, 0.1678], ["H", "4a", 0.1745, 0.6938, 0.4632], ["H", "4a", 0.2078, 0.7922, 0.9656], ["H", "4a", 0.2092, 0.768, 0.6637], ["H", "4a", 0.2262, 0.951, 0.4996], ["Cl", "4a", 0.0916, 0.2834, 0.35]], "relaxed_in": "r²SCAN+rVV10", "starting_structure": "a measured one from the Crystallography Open Database"}, "ground_state": {"method": "r²SCAN+rVV10", "program": "dft", "energy_above_hull_meV_per_atom": 101, "magnetic_order": "none"}, "notes_on_the_results": {"notes": ["Without the coupling, neither edge is a threefold level that lies clear of the other bands, so no split-off energy is given.", "Spins at the valence edge: the band's two branches lie within 1 meV of each other. Near Γ they have no splitting that is linear in k, or one with a coefficient under 0.05 eV Å.", "Spins at the conduction edge: the band's two branches lie within 1 meV of each other. At the zone-boundary point k = (0, 0, 0.5) the level is fourfold, or nearly, so no one Rashba coefficient describes it.", "The remaining notes are on the crystal's structure and ground state.", "Its volume ends 7% smaller than in the measured structure from which it began. The calculation leaves out thermal and zero-point expansion."]}, "run_times": {"this_property": ["r²SCAN single point, 2 runs (68 atoms): 10 s (18 k-points) and 18 s (60 k-points) on 16 vCPUs (Intel Xeon).", "r²SCAN single point with band energies, 3 runs (68 atoms, 18 k-points): from 23 s (bands at 12 k-points) to 87 s (bands at 62 k-points) on 16 vCPUs, summing to 3.2 min.", "r²SCAN+SOC single point with band energies (68 atoms, 18 k-points, with a search for the band edges): 36 min on 16 vCPUs (Intel Xeon).", "Together these used 11 vCPU-hours."]}}